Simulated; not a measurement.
{"formula": "CsSrBi", "space_group": "P4/nmm", "property": "refractive index and optical absorption", "method": {"name": "r²SCAN+rVV10 by independent particles, moved to HSE06's gap, without excitons, local fields, phonons or spin–orbit coupling", "program": "dft", "known_error": "In our tests on 54 crystals with direct gaps over 1.2 eV, it missed the refractive index measured below the gap by 3% on average, while Abbe numbers were about a quarter too high, and absorption near the edge was often only half the measured."}, "notes": ["If p, d or f levels of Bi form a band edge, spin–orbit coupling mixes them, which can brighten a weak or forbidden transition, though not one that parity forbids, and can shrink the spread between polarisations.", "The onsets share the error of HSE06's gap. In our tests on 56 compounds of Tl, Pb or Bi, HSE06 without spin–orbit coupling missed the measured gap by 0.5 eV on average, and was usually too wide.", "The remaining notes are on the crystal's structure and ground state.", "Without spin–orbit coupling, the gap in r²SCAN+rVV10 of a compound of Pb, Bi or Po can be far wider than the real one, as it is in PbTe and Bi₂Te₃.", "With spin–orbit coupling a gap in r²SCAN+rVV10 is usually too narrow, so it needn't be nearer the real one than the gap without."], "caution": "Some of these results are doubtful; see the notes after them.", "values": {"refractive_index_at_long_wavelengths": 2.57, "electronic_permittivity": 6.62, "refractive_index_at_589_nm": 3.4, "refractive_index_at_589_nm_by_polarisation": {"across c": 3.26, "along c": 3.66}, "birefringence_at_long_wavelengths": 0.008, "birefringence_at_589_nm": 0.409, "abbe_number": null, "onset_of_direct_absorption_at_1_per_μm_eV": 1.78, "onset_above_band_gap_eV": 0.38, "onset_of_direct_absorption_at_10_per_μm_eV": 2.19, "direct_absorption_at_589_nm_per_μm": 5.3, "efficiency_of_an_ideal_solar_cell_0.5_μm_thick_by_direct_absorption_percent": 20.3}, "structure": {"origin_choice": 2, "cell": {"a": 5.741, "c": 8.947}, "sites": [["Cs", "2c", 0.25, 0.25, 0.3687], ["Sr", "2a", 0.75, 0.25, 0], ["Bi", "2c", 0.25, 0.25, 0.8012]], "relaxed_in": "r²SCAN+rVV10", "starting_structure": "a calculated one from the Open Quantum Materials Database"}, "ground_state": {"method": "r²SCAN+rVV10", "program": "dft", "energy_above_hull_meV_per_atom": 0, "magnetic_order": "none"}, "notes_on_the_results": {"notes": ["Every transition is moved up by 0.16 eV, which makes the least direct gap 1.46 eV, as in HSE06. The band gap in HSE06 is 1.40 eV, and without phonons nothing is absorbed between the two.", "The transition across r²SCAN+rVV10's least direct gap, at Γ, is forbidden or nearly so: its Kane energy 2|p|²/m is under 0.01 eV. The first transition at that point whose mean Kane energy is 1 eV or more lies 0.28 eV higher.", "Direct absorption that is under 1 per μm, but can still matter in a thick piece, begins at the least direct gap of 1.46 eV.", "Some polarisation reaches 1 per μm at 1.76 eV, and at 1.90 eV all of them do, a spread of 0.14 eV. By axis, it is first reached at 1.76 eV across c and 1.90 eV along c.", "Up to 8 eV, the mean ε₂, smoothed by 0.1 eV, has peaks of 11 at 3.2 eV, 11 at 3.8 eV and 2.5 at 6.0 eV.", "Light of 589 nm lies above the direct gap, so the index there is the real part of a complex one, which we haven't tested and which can change fast with the wavelength. The mean index rises by 0.3271 from 656 to 486 nm, for an Abbe number of 7.4, which doesn't count, since the crystal absorbs at or near those wavelengths.", "Sunlight (AM1.5G) offers 33.0 mA/cm² above the band gap of 1.40 eV, of which a film 500 nm thick on a mirror, with no reflection at its front, absorbs 20.3 by direct transitions. With only the radiative loss of a perfect absorber with that gap, a film's efficiency would be 20.3%.", "Spin–orbit coupling, which is left out, narrows the least direct gap by 0.45 eV, and may move the onsets by as much. The absorption at 589 nm could then be much stronger. A solar cell's efficiency could be far from this one."]}, "run_times": {"this_property": ["HSE06 single point with band energies (6 atoms, 75 k-points, bands at 5 k-points): 10 s on 16 vCPUs (AMD EPYC).", "r²SCAN+rVV10 single point with independent-particle optics (6 atoms, 64 k-points, 93 bands, k·p interpolation between the k-points): 46 s on 4 vCPUs (Intel Xeon).", "r²SCAN+rVV10 single point with independent-particle optics (6 atoms, 64 k-points, 1 k-point for the optics, 23 empty bands): 20 s on 4 vCPUs (Intel Xeon).", "Together these used 7.1 vCPU-minutes."]}}